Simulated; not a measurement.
{"formula": "Ti6C4Bi", "space_group": "Cmcm", "property": "relaxed structure and formation energy", "method": {"name": "r²SCAN", "program": "dft", "known_error": "On alloys and other crystals with few anions or none in our tests, it missed measured formation enthalpies by 0.05 eV per atom and volumes by 1.5% on average. Its competing phases and elements may have used any of our builds. Put on one zero, their energies agreed within 0.13 meV per atom in nine of ten, but about one magnetic run in fifty ended in another state."}, "notes": ["The values with spin–orbit coupling rest on a further run, with no atom moved. All the others leave it out.", "The hull is built from a list of measured and predicted phases of these elements, in the same method. Most of those were relaxed by a learned potential and then loosely by DFT, which in a few left the potential's cell as it was.", "In our tests the cohesive energies of 22 transition metals missed by 0.4 eV per atom on average, and a compound carries its elements' errors in proportion.", "Without spin–orbit coupling, which lowers free atoms of Tl, Pb, Bi and Po, the cohesive energy is too high.", "The states at the Fermi level are averaged over about 0.1 eV.", "A label such as Ti1 counts that element's sites, in the structure's order.", "The formation energy is relative to ω-Ti (lower in r²SCAN than its usual form), graphite and rhombohedral Bi.", "Our list of phases has no other structure of this formula, so none was compared."], "structure": {"cell": {"a": 3.194, "b": 10.531, "c": 16.689}, "sites": [["Ti", "4a", 0, 0, 0], ["Ti", "4c", 0, 0.1208, 0.25], ["Ti", "8f", 0, 0.2754, 0.5738], ["Ti", "8f", 0, 0.4697, 0.1411], ["C", "8f", 0, 0.0918, 0.1194], ["C", "8f", 0, 0.3607, 0.0393], ["Bi", "4c", 0, 0.8329, 0.25]], "relaxed_in": "r²SCAN", "before_relaxation": {"source": "a guess, made by putting other elements into a known structure and scaling its cell", "space_group": "Cmcm", "cell": {"a": 3.248, "b": 10.517, "c": 16.565}, "sites": [["Ti", "4a", 0, 0, 0], ["Ti", "4c", 0, 0.1473, 0.25], ["Ti", "8f", 0, 0.2739, 0.5771], ["Ti", "8f", 0, 0.4646, 0.1495], ["C", "8f", 0, 0.0922, 0.1227], ["C", "8f", 0, 0.3616, 0.0404], ["Bi", "4c", 0, 0.8385, 0.25]]}}, "values": {"formation_energy_eV_per_atom": -0.784, "energy_above_hull_meV_per_atom": 62, "cohesive_energy_eV_per_atom": 6.32, "band_gap_eV": 0.0, "states_at_fermi_level_per_eV_per_atom": 0.31, "unenhanced_sommerfeld_coefficient_mJ_per_K2_per_mol_of_atoms": 0.72, "density_g_per_cm3": 6.44, "volume_Å3_per_atom": 12.76, "magnetic_order": "none", "formation_energy_with_spin_orbit_eV_per_atom": -0.778, "band_gap_with_spin_orbit_eV": 0.0, "states_at_fermi_level_with_spin_orbit_per_eV_per_atom": 0.31, "dimensions_of_bonding": 3, "is_polar": false, "nearest_neighbours_Å": {"Ti–C": 2.05, "Ti–Bi": 2.75}, "neighbours": {"Ti1": "6 C (2 at 2.21 and 4 at 2.27 Å) and 12 Ti at 2.86 to 3.19 Å [TiC₆ octahedron]", "Ti2": "2 C at 2.20 Å (164° apart), 3 Bi (2 at 2.75 and 1 at 3.03 Å) and 6 Ti (4 at 2.90 and 2 at 3.19 Å)", "Ti3": "5 C (1 at 2.09, 2 at 2.22 and 2 at 2.26 Å), 10 Ti at 2.91 to 3.24 Å and 1 Bi at 3.15 Å", "Ti4": "3 C (1 at 2.05 and 2 at 2.08 Å), 2 Bi at 2.82 Å and 9 Ti at 2.86 to 3.24 Å", "C1 and C2": "6 Ti at 2.05 to 2.27 Å", "Bi": "9 Ti at 2.75 to 3.15 Å and 2 Bi at 3.19 Å"}, "lowest_mixture_of_other_formulas": [{"formula": "Ti2CBi", "space_group": "P2_1/m", "share_of_atoms": 0.364, "formation_energy_eV_per_atom": -0.673, "structure_is_by_analogy": true}, {"formula": "Ti6C5", "space_group": "C2/m", "share_of_atoms": 0.333, "formation_energy_eV_per_atom": -0.984, "structure_is_from": "Alexandria"}, {"formula": "Ti3C2", "space_group": "Fddd", "share_of_atoms": 0.303, "formation_energy_eV_per_atom": -0.903, "structure_is_from": "Alexandria"}], "energy_above_that_mixture_meV_per_atom": 62}, "notes_on_the_results": {"notes": ["DFT reaches this structure both by itself and after a learned potential has taken the relaxation's first steps. No distortion of lower symmetry was looked for, except any that an order of spins or orbitals brings, so the crystal may be unstable against one.", "Through its 2 to 6 C, each Ti shares edges with 0 to 12 Ti, and corners with 6 to 10 Ti (Ti–C–Ti 85 to 178°). That count leaves out Bi.", "No lower state came from starting with parallel or opposed spins."]}, "run_times": {"relaxation_and_ground_state": ["The learned potential PET-MAD, first guess at the structure, which DFT may not use (22 atoms): 20 s on 4 vCPUs (AMD EPYC).", "r²SCAN single point, 2 runs (22 atoms, 40 k-points, spin-polarised): 27 to 29 s each on 4 vCPUs (Intel Xeon).", "r²SCAN single point, 9 runs: from 8 s (22 atoms, 160 k-points, light settings) to 55 s (44 atoms, 80 k-points, spin-polarised, light settings) on 16 vCPUs, summing to 4.0 min.", "r²SCAN relaxation, 2 runs (22 atoms): 11 s (160 k-points, 6 steps) and 12 s (54 k-points, 5 steps) on 16 vCPUs.", "r²SCAN single point with band energies (22 atoms, 160 k-points, bands at 170 k-points): 14 s on 16 vCPUs (AMD EPYC).", "r²SCAN single point with density of states (22 atoms, 96 k-points, 768-point k-mesh for the density of states): 27 s on 16 vCPUs (Intel Xeon).", "r²SCAN+SOC single point with density of states (22 atoms, 96 k-points, 768-point k-mesh for the density of states): 79 s on 16 vCPUs (Intel Xeon).", "Together these used 1.8 vCPU-hours."]}}